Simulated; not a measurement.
{"formula": "BaAl4S7", "space_group": "Pmn2_1", "property": "point defect", "of": {"defect": "Ba vacancy"}, "method": {"name": "r²SCAN supercell at one k-point, searched from several starting structures in PBEsol, corrected for its size, and set against HSE06's band edges", "program": "VASP 6.6.1, with our DFT code for the band edges and the permittivity, and pydefect 0.10.1 for the correction", "known_error": "This sort of defect wasn't checked systematically, but donors' levels deeper than 0.1 eV were 0.4 eV from measured ones on average, and anion vacancies' 0.6 eV, and localised holes were up to 0.8 eV too deep; formation energies were 0.5 eV off for Schottky and Frenkel pairs, nearly all in halides, and a like calculation of neutral oxygen vacancies was 0.8 eV off."}, "notes": ["Charges from +4 to −2 were calculated, in a supercell of 96 atoms whose images lie 12.5 Å apart. There, at one mean-value k-point, away from Γ, VASP relaxed 55 defect structures with PBEsol, and then, with r²SCAN, the best at each charge that the defect held. A relaxation stops, often at its first step in the second functional, once it is predicted to gain under 4 meV more in the first or 8 meV in the second, and that gain is counted. One that runs out of steps may have up to 50 meV left. The size correction (after Kumagai and Oba) uses a static permittivity of 11.4 to 14.5 by axis.", "The remaining notes are on the crystal's structure and ground state.", "The gap in r²SCAN is typically 20 to 30% too narrow, by our tests."], "caution": "Some of these results are doubtful; see the notes after them.", "structure": {"cell": {"a": 14.908, "b": 6.253, "c": 5.924}, "sites": [["Ba", "2a", 0, 0.1566, 0], ["Al", "4b", 0.1194, 0.6711, 0.4009], ["Al", "4b", 0.2479, 0.1848, 0.4179], ["S", "2a", 0, 0.856, 0.5152], ["S", "4b", 0.1168, 0.3283, 0.5058], ["S", "4b", 0.1193, 0.6939, 0.0232], ["S", "4b", 0.2511, 0.1672, 0.0286]], "relaxed_in": "r²SCAN", "starting_structure": "a measured one from the Crystallography Open Database"}, "values": {"host_band_gap_eV": 4.15, "stable_charges": [2, -1, -2], "further_charges_may_be_stable": true, "transition_levels": [{"charges": "+2/-1", "above_valence_band_eV": 0.74, "below_conduction_band_eV": 3.41}, {"charges": "-1/-2", "above_valence_band_eV": 1.29, "below_conduction_band_eV": 2.87, "kind": "hole localised at the defect"}], "formation_energy_with_fermi_level_at_valence_band_top_eV": {"+2": 0.69, "0": 2.5, "-1": 2.91, "-2": 4.2}, "formation_energy_with_fermi_level_in_mid_gap_eV": 0.04, "growth_for_these_energies": {"favours_the_defect": "most", "chemical_potentials_from_elements_at_0_K_eV": {"Ba": -5.94}, "in_equilibrium_with": ["elemental S", "solid Al₂S₃ from the Materials Project"]}, "opposite_growth": {"chemical_potentials_from_elements_at_0_K_eV": {"Ba": -3.85}, "in_equilibrium_with": ["elemental Al", "solid BaAl₂S₄ (structure by analogy)"], "adds_to_formation_energy_eV": 2.09}, "unpaired_electrons": {"+2": 0, "-1": 1, "-2": 0}, "capture_of_a_carrier": {"charge_before": -1, "captures": "electron", "zero_phonon_line_eV": 2.87, "relaxation_energy_eV": 0.55, "mean_phonon_energy_meV": 44, "huang_rhys_factor": 12.7, "classical_barrier_to_nonradiative_capture_eV": 2.41, "emission_peak_if_radiative_eV": 2.31, "emission_width_at_300_K_eV": 0.44}}, "ground_state": {"method": "r²SCAN", "program": "our DFT code", "energy_above_hull_meV_per_atom": 0, "magnetic_order": "none"}, "notes_on_the_results": {"notes": ["Aligned by the mean electrostatic potential, HSE06's valence-band top lies 0.46 eV below r²SCAN's, and its conduction-band bottom 0.11 eV above r²SCAN's, whose gap is 3.58 eV with the supercell's settings. Unless it is said below, a deep level stays put while those edges move, so its depth changes by that edge's shift.", "The level (+2/−1) is where those two charges cross, but the charge +1 may be stable between them, since its electron might trap itself in so polar a crystal, and no distortion that would trap it was calculated. Whatever that state's energy, the charges +2 and 0 cross 0.91 eV above the valence-band top and 3.25 eV below the conduction-band bottom. At the level (−1/−2) the hole is localised on a single S (one with 2 Al and 1 Ba neighbours). Its energy is taken from the orbital that it empties, in the distorted cell with that orbital filled, since r²SCAN would spread it out, and moves with the valence-band top from r²SCAN to HSE06.", "At a charge of −2, its 12 nearest S (at first 3.40 to 3.80 Å away) move by up to 0.2 Å outwards. At a charge of +2, one S atom nearby moves 2.5 Å, and then has 2 S at 2.10 Å. At a charge of −1 the defect has the localised hole. 76% of its orbital is on one S. The S's 2 bonds to Al, of 2.21 Å, lengthen by 0.11 Å, and its bond to Ba, of 3.38 Å, lengthens by 0.29 Å.", "At a charge of 0 it or the atoms near it can rearrange, but the best such structure that was found misses being stable by 0.33 eV where it comes nearest: one Al atom nearby moves 1.2 Å away from the site, and then has 4 S at 2.18 to 2.38 Å, and two S have formed a bond of 2.12 Å.", "At a charge of −1 the defect can capture an electron from the conduction-band bottom, which frees 2.87 eV. The atoms then move, by 4.0 amu^½ Å in mass-weighted distance, and give 0.55 eV to phonons, so the emission peaks at 2.31 eV. Of that relaxation, 0.16 eV is the correction for the cell's size, mostly for the ions' polarisation beyond it. The motion and its forces are only those within the cell. By the forces that set off that motion, the phonons' mean energy is 44 meV, and so the Huang–Rhys factor is 13. That makes the band 0.37 eV wide at half its height in the cold, and 0.44 eV at 300 K. The two states' parabolas cross 2.4 eV up, which is the classical barrier to capture without light. Any error in HSE06's gap passes into these energies. Stiff modes rule the phonons' mean energy, so the Huang–Rhys factor is a lower bound. In our tests in GaN, this method's emission peaks were 0.15 to 0.9 eV too low.", "At a charge of +2 at least one starting structure didn't settle, or rearranged the whole cell, and is left out. At a charge of 0 or above, the vacancy's holes can bond the anions around it in many ways. So further starting structures brought those anions together, or moved one towards the empty site. The most promising new structures, if any, were also relaxed in r²SCAN, and count where it finds them clearly lower. A still lower one isn't ruled out.", "These further numbers aren't settled. A state at a charge of +1 isn't counted, since this method can't put a further, loosely held hole on the same footing as the trapped first one. If it is counted, then by r²SCAN's own states, at +2, +1, 0, −1 and −2, without the trapped one, (+2/−1) lies 0.83 eV above the valence-band top, and the metastable (+2/+1) lies 1.30 eV above the valence-band top.", "By this method a hole also traps itself in the perfect crystal, by 0.49 eV, so no more than the rest of its depth binds it to the defect.", "With the Fermi level less than 2.05 eV below the conduction-band bottom its energy is below zero, so it would form until it had pushed the Fermi level back.", "Only the nearest neighbours are listed, so longer bonds may be left out. HSE06 often makes so wide a gap too narrow, by a few tenths of an eV or, in the widest, by over 2 eV, so levels may lie further from one edge or both than is given, and one just inside the true gap may be missed. The edges' error also passes into the formation energies of charged states, and of those with a shallow or localised carrier."]}, "run_times": {"this_property": ["Our DFT code, r²SCAN single point (24 atoms, 18 k-points): 18 s on 4 vCPUs (AMD EPYC).", "Our DFT code, HSE06 single point with band energies (24 atoms, 12 k-points, bands at 3 k-points): 92 s on 16 vCPUs (AMD EPYC).", "Our DFT code, r²SCAN single point with band energies (24 atoms, 36 k-points, bands at 4 k-points): 26 s on 4 vCPUs (AMD EPYC).", "Our DFT code, r²SCAN DFPT Γ-point phonons, permittivity and Born charges with their ground state (24 atoms, 18 k-points, further k-points of its own for the field's response): 72 s on 16 vCPUs (AMD EPYC).", "Our DFT code, r²SCAN DFPT Γ-point phonons with their ground state (24 atoms, 72 k-points): 2.1 min on 16 vCPUs (AMD EPYC).", "pydefect, finite-size charge corrections, 45 runs: 2 to 7 s each on 4 vCPUs (AMD EPYC), summing to 2.6 min.", "Its runs, timed or not, include those on the perfect crystal, and any on an element, but not those behind its hull of competing phases."]}}